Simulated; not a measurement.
{"material": "ZrO2 with Zn on 3.12% of the cation sites and W on 3.12% of the cation sites, stress-free", "series": ["Fluorite oxides with 1 Zn on cation sites and 1 W on cation sites, in a cell of 32 formula units, stress-free: the host changes", "ZrO2 with 1 X on cation sites and 1 W on cation sites, in a cell of 32 formula units, stress-free: the element X changes", "ZrO2 with n Zn on cation sites and n W on cation sites, in a cell of 32 formula units, stress-free: the number n changes"], "method": "Plane-wave PAW DFT in our DFT code, with static nuclei, in a neutral periodic cell of 32 formula units, Zr30ZnWO64. Structures were searched with the learned potential PET-MAD, which also proposed the steps, and relaxed on r²SCAN+rVV10's forces at the k-point (¼, ¼, ¼). Values in r²SCAN, PBEsol and LDA are each relaxed again in that functional, on its own lattice, and HSE06's are single points on the r²SCAN+rVV10 structures. Energies, gaps and charges are taken on four k-points that include Γ, after a search for lower electronic states, which also tries spin in the main method, and in the others if the gap is narrow. A gap is between the last filled and the first empty level there, a defect's included. The smooth cutoff is centred at 570 eV, or 510 eV in HSE06. The cell's edges are free and its angles held, but for the monoclinic phase's own. The polar phase's long axis is a, its polar and spacer layers alternate along b, and its polar axis is c. Space groups are those of the pure oxides. Each phase was tested for a plateau by relaxing its atoms further, towards 0.001 eV/Å, and then its cell if they moved, and any fall of over 0.5 meV per formula unit was kept. The cations are in one fixed quasi-random arrangement. Coordinations are Hoppe's effective ones, with their weighted bond lengths. The search for the tetragonal phase leans against forms in which Hf and Zr lose their eighth bond, and of two searches for a sevenfold phase, one that keeps it whole is preferred to one that half collapses. Two cells' levels are lined up by the mean electrostatic potential at their O atoms. There is no vibrational, surface or interface energy.", "known_errors": ["The checks against measurements give mean differences, for r²SCAN+rVV10 unless another method is named. Our marks were set beforehand. A value's is in brackets, and changes between compositions or stresses have to be within 50% of their size, with 80% going the right way.", "The polar phase's lattice constants, against measured ones of HfO2 with Ce, Y or Zr and of ZrO2: 0.6% off on 16 values (mark 1%). This met our marks.", "The HSE06 gap, against a film of Hf0.5Zr0.5O2: 6% too high on 1 value (mark 10%). This met our marks.", "The tetragonal phase's energy over the monoclinic's at 0 K, against the heats of that change in hot HfO2 and ZrO2: 28% too high on 2 values (mark 30%); the change is 98% off. This missed our marks.", "Whether the dopants with which one lab found a high remanent polarisation (Y, La, Sr, Ba, Nd, Sm and Er) favour polar over monoclinic HfO2, at 6.25%, more than those with a low one (Al, Ga, In, Mg, Co and Ni): 42 of 42 pairs go the right way. This met our marks. The order within either group wasn't tested.", "Which way HfO2's phases move with more Y, Sr, Ba, Mg or Ce, against experiment: 5 of 6 go the right way. This met our marks. The wrong one is Mg's.", "Other dopants weren't checked, nor the effects of vacancies or strain.", "VASP's r²SCAN+rVV10 differs by 6% on 23 energies (of 36 meV per formula unit on average).", "In undoped crystals, on 33 energies (of 47 meV per formula unit on average), the differences from the RPA are 6% for r²SCAN+rVV10, 33% for r²SCAN, 13% for PBEsol, 35% for LDA and 50% for HSE06.", "A doped cell's stress-free phases are searched twice, the second time harder. So a lower form may remain.", "Another quasi-random arrangement of the dopants changed 84 energies between phases by 24% on average, and 28 meV per formula unit at most."], "energy_over_the_polar_phase_meV_per_formula_unit": {"monoclinic (P2₁/c)": {"r²SCAN+rVV10": -31.3, "r²SCAN": -46.3, "PBEsol": -48.9, "LDA": -36.5, "HSE06": -57.2, "methods_agree_on_the_sign": "yes"}, "antipolar orthorhombic (Pbca)": {"r²SCAN+rVV10": -13.0, "r²SCAN": -8.2, "PBEsol": -10.5, "LDA": -13.2, "HSE06": -5.3, "methods_agree_on_the_sign": "yes"}, "tetragonal (P4₂/nmc)": {"r²SCAN+rVV10": 11.6, "r²SCAN": 11.7, "PBEsol": 13.1, "LDA": 2.6, "HSE06": 12.6, "methods_agree_on_the_sign": "yes"}}, "lowest_of_these": {"r²SCAN+rVV10": "monoclinic", "r²SCAN": "monoclinic", "PBEsol": "monoclinic", "LDA": "monoclinic", "HSE06": "monoclinic"}, "r²SCAN+rVV10_over_the_polar_phase_in_two_other_quasi_random_arrangements_searched_once_meV_per_formula_unit": [{"monoclinic": -36.7, "antipolar": -15.5, "tetragonal": 7.7}, {"monoclinic": -31.4, "antipolar": -9.2, "tetragonal": 10.8}], "changes": {"from": "ZrO2, stress-free", "the monoclinic (P2₁/c) phase's energy over the polar phase's, in meV per formula unit": {"r²SCAN+rVV10": 2.9, "r²SCAN": 4.1, "PBEsol": 3.8, "LDA": 3.0, "HSE06": 5.5, "methods_agree_on_the_sign": "yes"}, "the antipolar orthorhombic (Pbca) phase's energy over the polar phase's, in meV per formula unit": {"r²SCAN+rVV10": 0.8, "r²SCAN": 1.8, "PBEsol": 0.7, "LDA": 0.0, "HSE06": 2.1, "methods_agree_on_the_sign": "too close to tell"}, "the tetragonal (P4₂/nmc) phase's energy over the polar phase's, in meV per formula unit": {"r²SCAN+rVV10": -15.2, "r²SCAN": -18.7, "PBEsol": -12.9, "LDA": -7.5, "HSE06": -19.1, "methods_agree_on_the_sign": "yes"}, "the polar phase's gap, in eV": {"r²SCAN+rVV10": -1.54, "r²SCAN": -1.5, "PBEsol": -1.36, "LDA": -1.44, "HSE06": -1.61, "methods_agree_on_the_sign": "yes"}, "the polar phase's last filled and first empty levels, in eV": {"HSE06": [0.12, -1.5]}}, "phases": {"polar orthorhombic (Pca2₁)": {"search": "PET-MAD relaxed 51 starts, of which 51 kept this phase, and r²SCAN+rVV10 refined 2.", "r²SCAN+rVV10": {"a_b_c_A": [5.267, 5.052, 5.077], "volume_per_cation_site_A3": 33.77, "by_element": {"Zn": {"coordination": 5.4, "bond_A": 2.13, "bader_charge_e": 1.41}, "Zr": {"coordination": 6.7, "bond_A": 2.142, "bader_charge_e": 2.69}, "W": {"coordination": 6.2, "bond_A": 1.968, "bader_charge_e": 3.14}, "O": {"coordination": 3.3, "bond_A": 2.132, "bader_charge_e": -1.33}}, "mean_anion_shifts_from_fluorite_A": {"tetragonal_along_a": 0.361, "polar_along_c": 0.28, "antipolar_along_c": 0.28}, "rms_shift_from_the_pure_phase_A": 0.07}, "r²SCAN": {"a_b_c_A": [5.286, 5.064, 5.092]}, "PBEsol": {"a_b_c_A": [5.253, 5.043, 5.066]}, "LDA": {"a_b_c_A": [5.207, 5.007, 5.025]}, "gap_eV": {"r²SCAN+rVV10": 2.86, "r²SCAN": 2.9, "PBEsol": 2.51, "LDA": 2.46, "HSE06": 3.91}}, "monoclinic (P2₁/c)": {"search": "PET-MAD relaxed 51 starts, of which 51 kept this phase, and r²SCAN+rVV10 refined 2.", "r²SCAN+rVV10": {"a_b_c_A": [5.279, 5.116, 5.219], "angles_deg": [90.0, 90.0, 99.0], "volume_per_cation_site_A3": 34.81, "by_element": {"Zn": {"coordination": 5.6, "bond_A": 2.134, "bader_charge_e": 1.42}, "Zr": {"coordination": 6.7, "bond_A": 2.139, "bader_charge_e": 2.68}, "W": {"coordination": 6.3, "bond_A": 1.971, "bader_charge_e": 3.13}, "O": {"coordination": 3.4, "bond_A": 2.131, "bader_charge_e": -1.33}}}, "r²SCAN": {"a_b_c_A": [5.325, 5.144, 5.211], "angles_deg": [90.0, 90.0, 99.3]}, "PBEsol": {"a_b_c_A": [5.289, 5.119, 5.198], "angles_deg": [90.0, 90.0, 99.5]}, "LDA": {"a_b_c_A": [5.23, 5.074, 5.169], "angles_deg": [90.0, 90.0, 99.3]}, "gap_eV": {"r²SCAN+rVV10": 2.73, "r²SCAN": 2.74, "PBEsol": 2.37, "LDA": 2.32, "HSE06": 3.82}, "last_filled_and_first_empty_levels'_shifts_from_the_polar_phase_eV": {"HSE06": [-0.02, -0.1]}}, "antipolar orthorhombic (Pbca)": {"search": "PET-MAD relaxed 51 starts, of which 51 kept this phase, and r²SCAN+rVV10 refined 2.", "r²SCAN+rVV10": {"a_b_c_A": [5.247, 5.024, 5.077], "volume_per_cation_site_A3": 33.46, "by_element": {"Zn": {"coordination": 5.9, "bond_A": 2.157, "bader_charge_e": 1.42}, "Zr": {"coordination": 6.8, "bond_A": 2.146, "bader_charge_e": 2.69}, "W": {"coordination": 6.6, "bond_A": 1.981, "bader_charge_e": 3.14}, "O": {"coordination": 3.4, "bond_A": 2.135, "bader_charge_e": -1.33}}}, "r²SCAN": {"a_b_c_A": [5.257, 5.037, 5.092]}, "PBEsol": {"a_b_c_A": [5.236, 5.014, 5.066]}, "LDA": {"a_b_c_A": [5.199, 4.978, 5.024]}, "gap_eV": {"r²SCAN+rVV10": 2.79, "r²SCAN": 2.81, "PBEsol": 2.45, "LDA": 2.41, "HSE06": 3.88}, "last_filled_and_first_empty_levels'_shifts_from_the_polar_phase_eV": {"HSE06": [-0.02, -0.05]}}, "tetragonal (P4₂/nmc)": {"search": "PET-MAD relaxed 51 starts, of which 51 kept this phase, and r²SCAN+rVV10 refined 2.", "r²SCAN+rVV10": {"a_b_c_A": [5.225, 5.081, 5.079], "volume_per_cation_site_A3": 33.72, "by_element": {"Zn": {"coordination": 4.4, "bond_A": 2.04, "bader_charge_e": 1.4}, "Zr": {"coordination": 6.5, "bond_A": 2.144, "bader_charge_e": 2.69}, "W": {"coordination": 5.1, "bond_A": 1.88, "bader_charge_e": 3.14}, "O": {"coordination": 3.1, "bond_A": 2.125, "bader_charge_e": -1.33}}, "rms_shift_from_the_pure_phase_A": 0.16, "share_of_Hf_and_Zr_with_eight_bonds_of_those_that_vacancies_allow": 0.93}, "r²SCAN": {"a_b_c_A": [5.256, 5.093, 5.091]}, "PBEsol": {"a_b_c_A": [5.206, 5.07, 5.068]}, "LDA": {"a_b_c_A": [5.114, 5.029, 5.032]}, "gap_eV": {"r²SCAN+rVV10": 3.36, "r²SCAN": 3.45, "PBEsol": 3.02, "LDA": 2.71, "HSE06": 4.48}, "last_filled_and_first_empty_levels'_shifts_from_the_polar_phase_eV": {"HSE06": [-0.19, 0.38]}}, "non-polar orthorhombic (Pbcn)": {"search": "PET-MAD relaxed 51 starts, of which 50 kept this phase, and r²SCAN+rVV10 refined 2.", "not_found": "In r²SCAN+rVV10 it relaxed to a structure nearer to the tetragonal phase. It ended 0.16 Å rms from the pure tetragonal phase, with 0 atoms over 0.7 Å from its sites, and 8% of the way to the polar phase. That end lies at +11.6 meV per formula unit from the polar phase."}}, "r²SCAN+rVV10_structure_of_the_polar_phase": {"cell_A": [[10.534, 0.0, 0.0], [0.0, 10.103, 0.0], [0.0, 0.0, 10.155]], "fractional_positions": {"Zn": "0.0133 0.9963 0.0091", "Zr": "0.0173 0.0094 0.4977; 0.9844 0.2371 0.2454; 0.9863 0.2367 0.7519; 0.0143 0.5090 0.0000; 0.0125 0.5084 0.5024; 0.9829 0.7466 0.2528; 0.9834 0.7471 0.7553; 0.2324 0.0120 0.2459; 0.2303 0.0075 0.7525; 0.2596 0.2372 0.9920; 0.2665 0.2396 0.4999; 0.2343 0.5082 0.7513; 0.2663 0.7475 0.9969; 0.2628 0.7437 0.5029; 0.5141 0.0105 0.0003; 0.5161 0.0061 0.4994; 0.4904 0.2407 0.2535; 0.4846 0.2403 0.7492; 0.5160 0.5080 0.9980; 0.5169 0.5052 0.5021; 0.4844 0.7432 0.2478; 0.4857 0.7409 0.7486; 0.7377 0.0101 0.2458; 0.7356 0.0102 0.7510; 0.7677 0.2395 0.9984; 0.7688 0.2417 0.5001; 0.7346 0.5102 0.2491; 0.7367 0.5083 0.7507; 0.7681 0.7456 0.9985; 0.7642 0.7425 0.5013", "W": "0.2318 0.5109 0.2501", "O": "0.1382 0.1579 0.1315; 0.1178 0.1464 0.3762; 0.1343 0.1427 0.6236; 0.1213 0.1494 0.8727; 0.0738 0.4207 0.1923; 0.1907 0.4154 0.4163; 0.0699 0.4067 0.6756; 0.1832 0.4121 0.9328; 0.1457 0.6380 0.1337; 0.1157 0.6399 0.3734; 0.1353 0.6425 0.6266; 0.1150 0.6443 0.8797; 0.0694 0.9092 0.1882; 0.1862 0.9107 0.4295; 0.0673 0.9081 0.6747; 0.1831 0.9083 0.9269; 0.3835 0.1189 0.1251; 0.3669 0.1053 0.3745; 0.3839 0.1067 0.6237; 0.3672 0.1033 0.8742; 0.3117 0.3629 0.1919; 0.4358 0.3373 0.4329; 0.3167 0.3411 0.6788; 0.4299 0.3412 0.9306; 0.3783 0.6001 0.1301; 0.3534 0.6005 0.3679; 0.3851 0.6055 0.6221; 0.3668 0.6073 0.8749; 0.3202 0.8447 0.1758; 0.4344 0.8341 0.4309; 0.3166 0.8389 0.6810; 0.4356 0.8392 0.9310; 0.6347 0.1457 0.1254; 0.6179 0.1434 0.3746; 0.6348 0.1441 0.6245; 0.6123 0.1447 0.8760; 0.5656 0.4088 0.1795; 0.6844 0.4079 0.4278; 0.5677 0.4091 0.6801; 0.6823 0.4096 0.9297; 0.6320 0.6446 0.1251; 0.6108 0.6413 0.3754; 0.6352 0.6422 0.6253; 0.6171 0.6449 0.8748; 0.5653 0.9125 0.1819; 0.6845 0.9102 0.4296; 0.5653 0.9095 0.6787; 0.6813 0.9130 0.9321; 0.8841 0.1048 0.1211; 0.8688 0.1070 0.3720; 0.8855 0.1049 0.6219; 0.8578 0.1176 0.8665; 0.8224 0.3445 0.1782; 0.9374 0.3400 0.4292; 0.8193 0.3428 0.6765; 0.9358 0.3433 0.9308; 0.8877 0.6089 0.1265; 0.8628 0.6059 0.3773; 0.8858 0.6080 0.6272; 0.8664 0.6041 0.8771; 0.8140 0.8380 0.1834; 0.9343 0.8387 0.4320; 0.8146 0.8404 0.6803; 0.9289 0.8412 0.9280"}}, "run_times": ["one phase's search with PET-MAD, and its r²SCAN+rVV10 relaxations in our DFT code, 20 runs (96 atoms): 131 to 383 s each on 8 vCPUs (AMD EPYC, AMD EPYC 9755, Intel Xeon).", "tighter r²SCAN+rVV10 relaxations of the phases in our DFT code, 12 runs (96 atoms): 49 to 80 s each on 8 vCPUs (AMD EPYC 9755).", "r²SCAN+rVV10 single points in our DFT code, with a search for lower electronic states and Bader charges (96 atoms): 1,412 s on 8 vCPUs (AMD EPYC 9755).", "the phases, bands and saddle relaxed again in r²SCAN, in our DFT code, with steps from PET-MAD (96 atoms): 1,703 s on 8 vCPUs (AMD EPYC 9755).", "tighter r²SCAN relaxations of the phases in our DFT code (96 atoms): 401 s on 8 vCPUs (Intel Xeon Platinum 8124M).", "r²SCAN single points in our DFT code, with a search for lower electronic states (96 atoms): 682 s on 8 vCPUs (AMD EPYC 9755).", "the phases, bands and saddle relaxed again in PBEsol, in our DFT code, with steps from PET-MAD (96 atoms): 1,032 s on 8 vCPUs (AMD EPYC 9755).", "tighter PBEsol relaxations of the phases in our DFT code (96 atoms): 144 s on 8 vCPUs (AMD EPYC 9755).", "PBEsol single points in our DFT code, with a search for lower electronic states (96 atoms): 151 s on 8 vCPUs (AMD EPYC 9755).", "the phases, bands and saddle relaxed again in LDA, in our DFT code, with steps from PET-MAD (96 atoms): 2,466 s on 8 vCPUs (AMD EPYC 9755).", "tighter LDA relaxations of the phases in our DFT code (96 atoms): 158 s on 8 vCPUs (AMD EPYC 9755).", "LDA single points in our DFT code, with a search for lower electronic states (96 atoms): 164 s on 8 vCPUs (AMD EPYC 9755).", "HSE06 single points in our DFT code, with a search for lower electronic states, 2 runs (96 atoms): 58 to 76 s each on one H100.", "r²SCAN+rVV10 single points in our DFT code, with a search for lower electronic states, 3 runs (96 atoms): 180 to 228 s each on 8 vCPUs (AMD EPYC 9755)."]}